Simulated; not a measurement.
{"formula": "ZrTi7Co5", "space_group": "Imm2", "property": "Bader charges", "method": {"name": "r²SCAN, with Bader's analysis of the density", "program": "our DFT code", "known_error": "In our tests on over 100 crystals, our DFT code's and VASP's mean charges of an element differed by 0.01 e in the median, and by about 0.3 e at most, in perchlorates, where our DFT code's match a calculation with all the electrons."}, "notes": ["Sites are numbered by element in the order of the structure's list, and are given only where an element's atoms differ by 0.05 e or more.", "A Bader charge is not an oxidation state: in a salt it's usually smaller, and in an alloy it also counts how the atoms share the space.", "Our own script averages the atoms' charges, and gives any maximum of the density on a bond between two like atoms of a non-metal or metalloid to those atoms.", "Electrons between the atoms, as in an electride, count as an atom's unless the density has a maximum there.", "The remaining notes are on the crystal's structure and ground state.", "r²SCAN puts the magnetic metals Cr, Fe and Co too low in energy beside many of their compounds, so one that has been made can seem unstable, most of all where that element is among its competing phases.", "r²SCAN can give a metal moments that are too large, or that the real one lacks, and can choose the wrong order."], "caution": "The crystal's structure or ground state is in some doubt; see the notes after the results.", "structure": {"cell": {"a": 5.058, "b": 8.679, "c": 8.637}, "sites": [["Zr", "2a", 0, 0, 0], ["Ti", "2a", 0, 0, 0.3301], ["Ti", "2a", 0, 0, 0.6471], ["Ti", "2b", 0, 0.5, 0.2746], ["Ti", "4d", 0, 0.3035, 0.5206], ["Ti", "4d", 0, 0.3439, 0.9914], ["Co", "2b", 0, 0.5, 0.7404], ["Co", "8e", 0.2466, 0.2514, 0.2572]], "relaxed_in": "r²SCAN", "starting_structure": "a calculated one from the Alexandria database"}, "values": {"mean_charges_e": {"Zr": 1.01, "Ti": 0.84, "Co": -1.38}, "charges_of_unlike_sites_e": {"Ti1": 0.99, "Ti2": 0.8, "Ti3": 0.54, "Ti4": 0.83, "Ti5": 0.94, "Co1": -1.07, "Co2": -1.45}, "mean_basin_volumes_Å3": {"Zr": 17.0, "Ti": 12.4, "Co": 17.1}}, "ground_state": {"method": "r²SCAN", "program": "our DFT code", "energy_above_hull_meV_per_atom": 147, "magnetic_order": "antiferromagnetic", "kind_of_order_is_decided_in_this_method": false}, "notes_on_the_results": {"notes": ["The remaining notes are on the crystal's structure and ground state.", "The magnetic order is undecided, since the lowest states are too close to rank with confidence."]}, "run_times": {"this_property": ["Our DFT code, r²SCAN single point with Bader charges (26 atoms, 250 k-points, spin-polarised): 6.1 min on 16 vCPUs (AMD EPYC)."]}}